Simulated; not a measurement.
{"formula": "ZrO", "space_group": "P-62m", "property": "vacancy", "of": {"defect": "O vacancy", "charge": 0}, "method": {"name": "r²SCAN supercell, relaxed in a fixed cell", "program": "dft", "known_error": "In 25 pure metals the vacancy's energy was 0.3 eV from the measured one on average and up to 1.1 eV off, and O's in twelve oxides 0.8 eV and up to 1.9; no alloy or metallic compound was checked, and of magnetic compounds only two oxides, whose O vacancies were 0.3 and 0.9 eV too high."}, "notes": ["It is in a supercell of 54 atoms that repeats every 9.6 Å.", "In the compound the chemical potential of O is at most its element's, and wherever it is lower, the vacancy costs less by as much."], "caution": "The crystal's structure or ground state is in some doubt; see the notes after the results.", "values": {"formation_energy_with_its_atom_put_in_its_element_eV": 5.8, "the_same_with_no_atom_moved_eV": 5.87, "element_as": "O₂ molecules", "change_of_net_moment_muB": 0.0}, "structure": {"cell": {"a": 5.285, "c": 3.192}, "sites": [["Zr", "1a", 0, 0, 0], ["Zr", "2d", "1/3", "2/3", 0.5], ["O", "3f", 0.4057, 0, 0]], "relaxed_in": "r²SCAN", "starting_structure": "a calculated one from the Materials Cloud three-dimensional crystals database, as copied in the data set Massive Atomic Diversity"}, "ground_state": {"method": "r²SCAN", "program": "dft", "energy_above_hull_meV_per_atom": 0, "magnetic_order": "none"}, "notes_on_the_results": {"notes": ["Relaxing moves the nearest atoms: 5 Zr by under 0.01 Å on average.", "A learned potential (PET-OMat) gave DFT its first guess, and found no other low minimum by pushing the atoms around this vacancy.", "The remaining notes are on the crystal's structure and ground state.", "The ground state's bands, in r²SCAN, touch or overlap only slightly, and that functional can close a real gap."]}, "run_times": {"this_property": ["The learned potential PET-OMat, relaxations of a supercell with a vacancy (53 atoms, 1 defect position): 26 s on 16 vCPUs (AMD EPYC).", "r²SCAN relaxation in a fixed cell, 2 runs (3×3×3 k-mesh): 61 s (54 atoms, 3 steps) and 3.7 min (53 atoms, 5 steps) on 16 vCPUs (AMD EPYC).", "r²SCAN single point, 4 runs (53 atoms): from 19 s (3×3×3 k-mesh) to 2.2 min (6×6×6 k-mesh) on 16 vCPUs (AMD EPYC), summing to 5.3 min.", "r²SCAN single point, 2 runs (6 atoms): 4 s (243 k-points) and 20 s (1,944 k-points) on 4 vCPUs (AMD EPYC).", "Together these used 2.8 vCPU-hours.", "Its runs, timed or not, include those on the perfect crystal, but not any shared ones behind its element's energy."]}}